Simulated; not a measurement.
{"formula": "HgZn3Se4", "space_group": "Pmn2_1", "property": "point defect", "of": {"defect": "Al on Zn's site", "site": ["Zn", "2a", 0, 0.8261, 0.4948]}, "method": {"name": "r²SCAN+rVV10 supercell at one k-point, searched from several starting structures in PBEsol, corrected for its size, and set against HSE06's band edges", "program": "VASP 6.6.1, with our DFT code for the band edges and the permittivity, and pydefect 0.10.1 for the correction", "known_error": "Twenty donors' levels were 0.15 eV from measured ones on average, but the seven deeper than 0.1 eV were 0.4 off and the worst 1.4; formation energies were 0.5 eV off for Schottky and Frenkel pairs, nearly all in halides, and a like calculation of neutral oxygen vacancies was 0.8 eV off."}, "notes": ["Charges from +1 to −1 were calculated, in a supercell of 48 atoms whose images lie 9.7 Å apart. There, at one mean-value k-point, away from Γ, VASP relaxed twelve defect structures with PBEsol, and then, with r²SCAN+rVV10, the best at each charge that the defect held. A relaxation stops, often at its first step in the second functional, once it is predicted to gain under 4 meV more in the first or 8 meV in the second, and that gain is counted. One that runs out of steps may have up to 50 meV left. The size correction (after Kumagai and Oba) uses a static permittivity of 10.9 to 11.7 by axis. Of two sites it is on the one that is lowest at a charge of +1, by 0.03 eV in PBEsol. Its other charges were started only there, and on another site its levels may differ.", "Only the nearest neighbours are listed, so longer bonds may be left out.", "The remaining notes are on the crystal's structure and ground state.", "Without spin–orbit coupling, a narrow gap in r²SCAN+rVV10 of a compound of Sb, Te, Hg or Tl can be too wide as well as too narrow."], "values": {"host_band_gap_eV": 1.69, "stable_charges": [1, 0], "transition_levels": [{"charges": "+1/0", "above_valence_band_eV": 1.68, "below_conduction_band_eV": 0.01, "kind": "shallow donor"}], "formation_energy_with_fermi_level_at_valence_band_top_eV": {"+1": -0.87, "0": 0.81, "-1": 3.1}, "formation_energy_with_fermi_level_in_mid_gap_eV": -0.02, "growth_for_these_energies": {"favours_the_defect": "most", "chemical_potentials_from_elements_at_0_K_eV": {"Al": -1.83, "Zn": -1.15}, "in_equilibrium_with": ["the phases into which the crystal would decompose, in its place", "elemental Hg", "solid HgSe from the Materials Project", "solid ZnSe from the Materials Project", "solid HgAl₂Se₄ from the Materials Project"]}}, "structure": {"cell": {"a": 8.127, "b": 7.031, "c": 6.69}, "sites": [["Hg", "2a", 0, 0.1651, 0], ["Zn", "2a", 0, 0.8261, 0.4948], ["Zn", "4b", 0.2495, 0.3357, 0.4927], ["Se", "2a", 0, 0.161, 0.3953], ["Se", "2a", 0, 0.8109, 0.86], ["Se", "4b", 0.2364, 0.6579, 0.3583]], "relaxed_in": "r²SCAN+rVV10", "starting_structure": "a calculated one from the Alexandria database"}, "ground_state": {"method": "r²SCAN+rVV10", "program": "our DFT code", "energy_above_hull_meV_per_atom": 15, "magnetic_order": "none"}, "notes_on_the_results": {"notes": ["Aligned by the mean electrostatic potential, HSE06's valence-band top lies 0.30 eV below r²SCAN+rVV10's, and its conduction-band bottom 0.28 eV above r²SCAN+rVV10's, whose gap is 1.12 eV with the supercell's settings. These values leave out spin–orbit coupling, which narrows the ground state's gap by 0.10 eV. Unless it is said below, a deep level stays put while those edges move, so its depth changes by that edge's shift.", "The level (+1/0) is shallow: no deeper state of its electron was found by a search that began in PBEsol, and a hydrogen-like model with a calculated band mass of 0.11 free-electron masses binds it by roughly 0.012 eV. No negative state was found to be stable in the gap (though the crossing (+1/−1) lies only 0.30 eV inside the conduction band).", "At a charge of +1, it has 4 Se at 2.39 Å, where Zn had 4 Se at 2.44 Å.", "At a charge of −1 it or the atoms near it can rearrange, but the best such structure that was found misses being stable by 0.60 eV where it comes nearest: it has 4 Se at 2.40 to 2.58 Å and 1 Hg at 2.57 Å, where Zn had 4 Se at 2.44 Å, and lies 0.4 Å off the site, and one Hg atom has moved 1.3 Å towards the defect's site.", "These energies put the crystal 15 meV per atom above its competing phases of other formulas, which is within the functional's error, so it is taken as level with them, which narrows the chemical potentials' range or fixes them.", "At a charge of −1 the extra electrons spread widely from each of the search's usual starting structures that settled in PBEsol, whose conduction band lies too low. So four distorted starting structures were relaxed again at a k-point where that band lies 0.39 eV higher. The lowest structure that kept those electrons localised was relaxed in r²SCAN+rVV10 at the usual k-point, and kept them there too.", "With the Fermi level less than 0.87 eV above the valence-band top its energy is below zero, so it would form until it had pushed the Fermi level back."]}, "run_times": {"this_property": ["Our DFT code, r²SCAN single point, 2 runs (16 atoms): 26 s (36 k-points) and 62 s (96 k-points) on 4 vCPUs (Intel Xeon).", "Our DFT code, r²SCAN single point with band energies (16 atoms, 36 k-points, bands at 72 k-points): 19 s on 16 vCPUs (AMD EPYC).", "Our DFT code, r²SCAN single point with band energies, 2 runs (16 atoms): 12 s (36 k-points, bands at 5 k-points) and 51 s (54 k-points, bands at 4 k-points) on 4 vCPUs.", "Our DFT code, HSE06 single point (16 atoms, 54 k-points): 4.9 min on 16 vCPUs (AMD EPYC).", "Our DFT code, r²SCAN DFPT Γ-point phonons, permittivity and Born charges with their ground state (16 atoms, 72 k-points, 150-point k-mesh for the density and further k-points of its own for the field's response): 16 min on 4 vCPUs (Intel Xeon 6975P-C).", "pydefect, finite-size charge corrections, 12 runs: 2 to 3 s each on 4 vCPUs (AMD EPYC), summing to 25 s.", "Its runs, timed or not, include those on the perfect crystal, and any on an element, but not those behind its hull of competing phases."]}}